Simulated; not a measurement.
{"formula": "Au(O2)F", "space_group": "C222_1", "property": "electric field gradients and quadrupole couplings", "method": {"name": "r²SCAN+rVV10", "program": "dft", "known_error": "These runs use's own PAW data, which differ from the ground state's."}, "notes": ["The gradients are for atoms at rest. Vzz is the tensor's principal value of largest size. A coupling is the size of eQVzz/h, for the isotope's tabulated quadrupole moment Q (Stone, IAEA, INDC(NDS)-0833, 2021).", "Spin–orbit coupling is left out, which can move the gradients at and beside Au. In our tests it moved some heavy elements' by next to nothing, and Bi's in Bi₂Se₃ by over half."], "caution": "Some of these results are doubtful; see the notes after them.", "structure": {"cell": {"a": 6.755, "b": 7.64, "c": 4.171}, "sites": [["Au", "4a", 0.2246, 0, 0], ["O", "8c", 0.0952, 0.3643, 0.7847], ["F", "4b", 0, 0.1277, 0.25]], "relaxed_in": "r²SCAN+rVV10", "starting_structure": "a calculated one from the Alexandria database"}, "values": {"sites": {"Au": {"Vzz_1e21_V_per_m2": 7.34, "asymmetry": 0.87, "Vzz_axis": "at 41° to its shortest bond (to O)", "isotope": "197Au", "quadrupole_coupling_size_MHz": 97.1, "highest_NQR_line_MHz": 54.3}, "O": {"Vzz_1e21_V_per_m2": 21.6, "asymmetry": 0.95, "isotope": "17O", "quadrupole_coupling_size_MHz": 13.3, "highest_NQR_line_MHz": 3.56}, "F": {"Vzz_1e21_V_per_m2": 14.9, "asymmetry": 0.66}}}, "ground_state": {"method": "r²SCAN+rVV10", "program": "dft", "energy_above_hull_meV_per_atom": 145, "magnetic_order": "none"}, "notes_on_the_results": {"notes": ["By Löwdin's projections in the DFT code, Au's d orbitals hold 9.14 electrons, and dxy + dx²−y² − (dxz + dyz)/2 − dz² is +0.25, with z along the axis of Vzz. These counts move charge from anions to cations, so they compare only between sites with like neighbours, and to about 0.03 electron. A positive imbalance makes Vzz more positive, but uneven p orbitals, which aren't counted, often outweigh it.", "The gradient at Au is less sure than the known error says. Those of linear gold(I) were 11 to 38% too small, and those of square-planar gold(III) up to 1.9 mm/s off, most of all where the measured one is near zero.", "Where the asymmetry is near 1, Vzz's sign and axis say little.", "The remaining notes are on the crystal's structure and ground state.", "In our tests on compounds of Rh, Ir, Pd, Pt or Au with oxygen or a halogen, so narrow a gap in r²SCAN+rVV10 was typically 45 to 65% narrower than HSE06's, which may itself be too wide."]}, "run_times": {"this_property": ["r²SCAN+rVV10 single point with electric field gradients (8 atoms, 360 k-points): 22 s on 4 vCPUs (Intel Xeon).", "r²SCAN+rVV10 single point (8 atoms, 360 k-points): 21 s on 4 vCPUs (AMD EPYC).", "Together these used 2.9 vCPU-minutes."]}}